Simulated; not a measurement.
{"formula": "In7GeIrO8", "space_group": "F-43m", "property": "surface energy and band edges", "of": {"face": "(3 3 1)", "terminations": ["In2O (out of In4O), with O at 0.37 Å, 2 O at 0.94 Å, InGe (out of In3Ge) at 1.17 Å and Ir at 1.76 Å beneath it as cut", "O, with 2 In (out of In3Ge) at 0.23 Å, O at 0.92 Å, 2 O at 1.12 Å, 2 In (out of In4O) at 1.40 Å and Ir at 1.99 Å beneath it as cut"]}, "method": {"name": "r²SCAN on a slab", "program": "dft"}, "notes": ["The cut isn't flat, but goes round some atoms.", "The cut breaks 16.0 In–O (2.22 to 2.37 Å) bonds per nm², for the two new faces together.", "The slab's two sides differ, so its energy and stress are their means, and any pair of numbers is in the order of the terminations.", "The slab is bare and stoichiometric. A learned potential (PET-OMat) chose its cut.", "The values leave out spin–orbit coupling.", "The remaining notes are on the crystal's structure and ground state.", "The gap of an oxide of Zn, Cd, In or tetravalent Sn in r²SCAN is often half the real one."], "caution": "Some of these results are doubtful; see the notes after them.", "structure": {"cell": {"a": 10.162}, "sites": [["In", "4a", 0, 0, 0], ["In", "24g", 0.5007, 0.25, 0.25], ["Ge", "4b", 0.5, 0.5, 0.5], ["Ir", "4c", 0.25, 0.25, 0.25], ["O", "16e", 0.6011, 0.6011, 0.6011], ["O", "16e", 0.8796, 0.8796, 0.8796]], "relaxed_in": "r²SCAN", "starting_structure": "a calculated one from the Materials Project", "slab": {"atoms": 136, "thickness_A": 18.7, "surface_cell": {"a": 7.19, "b": 16.07, "gamma": 77.1}}}, "values": {"mean_surface_energy_J_per_m2": null, "ionisation_energy_eV": null, "electron_affinity_eV": null}, "ground_state": {"method": "r²SCAN", "program": "dft", "energy_above_hull_meV_per_atom": 0, "magnetic_order": "none"}, "notes_on_the_results": {"notes": ["As cut, the slab has an electric field inside, from a polar cut or from charge that passes between its sides, and it wasn't relaxed. Another termination of this face needn't have one. Such a field tilts a slab's levels, and makes its energy depend on its thickness. So its figures are unreliable, and none is given as a value."], "on_the_method": {"known_error": "None applies, since it gives no value."}}, "run_times": {"this_property": ["The learned potential PET-OMat, first guess at the structure, which DFT may not use (17 atoms): 9 s on 4 vCPUs (AMD EPYC).", "The learned potential PET-OMat, screening and relaxations of candidate slabs, 3 runs (at most 128 atoms): from 2.4 min (1 face) to 4.5 min (7 faces) on 16 vCPUs (AMD EPYC), summing to 9.3 min.", "r²SCAN single point, 6 runs: from 16 s (51 atoms, 16 k-points, cell with vacuum) to 2.3 min (136 atoms, 8 k-points, cell with vacuum) on 16 vCPUs (AMD EPYC), summing to 5.4 min.", "r²SCAN single point, 4 runs: from 24 s (17 atoms, 96 k-points) to 65 s (51 atoms, 6 k-points, cell with vacuum) on 4 vCPUs (AMD EPYC), summing to 2.9 min.", "r²SCAN relaxation in a fixed cell, 2 runs (12 k-points, cell with vacuum): 56 s (51 atoms, 6 steps) and 89 s (85 atoms, 5 steps) on 16 vCPUs (AMD EPYC).", "r²SCAN single point with band energies (85 atoms, 12 k-points, bands at 14 k-points, cell with vacuum): 1.8 min on 16 vCPUs (AMD EPYC).", "r²SCAN single point with band energies (17 atoms, 4×4×4 k-mesh, bands at 1 k-point): 10 s on 4 vCPUs (AMD EPYC).", "HSE06 single point, 2 runs: 29 s (17 atoms, 4×4×4 k-mesh) and 2.0 min (51 atoms, 6 k-points, cell with vacuum) on 16 vCPUs (AMD EPYC).", "Together these used 5.9 vCPU-hours.", "These runs were for 3 cuts of its faces together."]}}